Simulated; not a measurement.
{"formula": "Au2CuSi", "space_group": "Imm2", "property": "orbital make-up of the electronic states", "method": {"name": "r²SCAN, with Löwdin's projections of the states", "program": "our DFT code", "known_error": "In our tests on 61 crystals, our DFT code and VASP agreed within 0.05 eV on a centre and 1 point on a share nine times in ten, but another choice of orbitals often changes a share by 10 to 60% of itself, and typically moves a centre by 0.1 eV, or by 0.3 for an early metal's d and 0.7 for a metal's p."}, "notes": ["Our DFT code projects the states on free atoms' orbitals, made orthogonal by Löwdin's method, and our own script averages over energy, so counts and shares are approximate.", "A shell's centre is the mean energy of the middle 80% of its filled states, over all its element's atoms, and its marks are the means around their 10% and 90% points. Its count includes its share of the bonds, so a formally empty shell has one too.", "Energies are from the Fermi level, and states are counted down to −12 eV, or −17 for Si 3p. A shell may have gaps between its marks, so its centre is a mean and needn't be a level. Weight in a distant band can pull a mark far out, and the centre too.", "Densities of states are of both spins, and are converged to about 5%, except beside narrow peaks and in dips. Those at the Fermi level are averaged over about 0.1 eV, so beside a steep edge they take in its tail.", "The rest of the states lies in shells that aren't named, such as most elements' outer s, or in no orbital, as between the atoms. Most metals' empty p shells aren't projected on, so their neighbours' counts and shares take in part of that weight.", "These states are calculated without spin–orbit coupling, which would split Au 5d."], "structure": {"cell": {"a": 3.782, "b": 7.429, "c": 4.726}, "sites": [["Au", "4d", 0, 0.3082, 0], ["Cu", "2a", 0, 0, 0.2394], ["Si", "2a", 0, 0, 0.7439]], "relaxed_in": "r²SCAN", "starting_structure": "a calculated one from the Alexandria database"}, "values": {"filled_shells": {"Au 5d": {"electrons_per_atom": 9.7, "centre_eV": -5.05, "lower_mark_eV": -6.7, "upper_mark_eV": -2.9}, "Cu 3d": {"electrons_per_atom": 9.8, "centre_eV": -3.02, "lower_mark_eV": -5.1, "upper_mark_eV": -2.1}, "Si 3p": {"electrons_per_atom": 3.1, "centre_eV": -4.32, "lower_mark_eV": -7.4, "upper_mark_eV": -0.6}}, "states_at_the_fermi_level_per_eV_per_atom": 0.26, "mean_states_per_eV_per_atom_in_ranges_from_the_fermi_level": {"−1.5 to 0 eV": 0.34, "−0.3 to 0 eV": 0.27, "0 to 0.3 eV": 0.26, "0 to 1.5 eV": 0.24}, "shares_at_the_fermi_level_percent": {"Si 3p": 43, "Au 5d": 19, "Cu 3d": 7, "the rest": 31}, "states_at_the_fermi_level_per_eV_per_atom_of_its_element": {"Au 5d": 0.098, "Cu 3d": 0.07, "Si 3p": 0.45}}, "ground_state": {"method": "r²SCAN", "program": "our DFT code", "energy_above_hull_meV_per_atom": 55, "magnetic_order": "none"}, "notes_on_the_results": {"notes": ["Within 1.5 eV of the Fermi level the density of states, per eV and atom and averaged over about 0.1 eV, is highest (0.38) at −1.25 eV. Within 1.5 eV of the Fermi level it is lowest (0.20) at +0.55 eV."]}, "run_times": {"this_property": ["Our DFT code, r²SCAN single point with density of states (4 atoms, 11×11×11 k-mesh, 19×19×19 k-mesh for the density of states): 27 s on 16 vCPUs (AMD EPYC)."]}}